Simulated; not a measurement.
{"material": "amorphous Sn₀.₇Hf₀.₃O₂ on GaN", "family": "amorphous insulators on GaN and silicon carbide", "design": {"channel": "GaN", "host": "Sn", "guest": "Hf", "share": 0.3, "nitrogen": 0}, "what": "one cell of amorphous Sn₀.₇Hf₀.₃O₂", "formula": "Hf11Sn25O72", "method": "Quenched from the melt with the learned potential PET-MAD, which also gave the vibrations, and relaxed with its cell in r²SCAN (our DFT code). The gap with vibrations is from one snapshot, so its difference from the gap at rest is noisy. A gap is at Γ. It passes over one filled level for every 20 anions, and up to as many empty ones that are spread over fewer than ten atoms. The optical permittivity is from r²SCAN in VASP.", "check_against_measurements": {"summary": "Barriers for holes were compared with 18 photoemission values from three groups, mostly of simple oxides on GaN. A change of insulator within one group's values was 0.63 eV off, against 1.03 eV for predicting no change, but among the metal oxides alone it was hardly better than predicting no change. Barriers for electrons failed the same check (1.6 eV off, no better than no change), and oxynitrides, the interface's own dipole and the other properties are unchecked.", "properties": {"barrier for holes": {"bar": "missed, with an error in a change of 0.63 eV, where 0.5 was allowed and predicting no change gives 1.03", "least_change_taken_as_resolved": "0.65 eV"}}, "failed": {"barrier for electrons": "an error in a change of 1.63 eV, against a bar of 0.50 and 1.60 for predicting no change"}}, "known_limit": "Against 12 measured cases on GaN and SiC, ten of this method's conduction edges were within about 0.8 eV, as often high as low. MgO's was about 3 eV too low, and that of an oxide of Al and Ti 1.5 eV too high. So a change in the barrier for electrons between insulators was no better than predicting none.", "caveats": ["By our own rule, a cell is partly crystallised if its cations' strongest Bragg peak is over half a perfect crystal's. Glassy ones have 0.15 to 0.4 of it, and some lie between.", "The hybrid's gaps of these glasses can miss those of real films by about 2 eV either way. Silica's is 9.9 eV against a measured 8.9 (Afanas'ev and Stesmans, 2000), and MgO's barriers on GaN are 2.3 eV for holes and 0.1 for electrons, against a measured 1.2 and 2.8 (Supardan and colleagues, 2019)."], "quench_ps": 13.8, "partly_crystallised": false, "density_g_cm3": 6.569, "optical_permittivity_zz": 3.813, "gap_ev": {"r2scan": 2.216, "hse06": 3.256, "dielectric_dependent_pbe0": 4.114, "dielectric_dependent_pbe0_with_vibrations": 3.92}, "cations": {"Hf": {"anions_around": 6.273, "median_bond_angstrom": 2.117}, "Sn": {"anions_around": 5.72, "median_bond_angstrom": 2.066}}, "largest_force_left_ev_angstrom": 0.037, "structure_from_learned_potential": {"lattice_angstrom": [[11.546, 0.0, 0.0], [0.0, 11.546, 0.0], [0.0, 0.0, 11.546]], "sites_fractional": [["O", 0.9478, 0.0989, 0.3671], ["O", 0.2231, 0.0681, 0.5649], ["O", 0.9247, 0.9944, 0.8467], ["O", 0.2975, 0.9077, 0.0968], ["O", 0.4619, 0.1118, 0.2891], ["O", 0.8162, 0.7445, 0.9074], ["Sn", 0.7794, 0.4683, 0.2508], ["Sn", 0.7061, 0.6804, 0.4233], ["Sn", 0.8574, 0.1177, 0.7303], ["O", 0.3243, 0.3087, 0.1541], ["Sn", 0.5216, 0.5942, 0.681], ["O", 0.4719, 0.56, 0.0612], ["O", 0.1787, 0.1017, 0.0898], ["Sn", 0.0071, 0.3695, 0.1033], ["Sn", 0.955, 0.3741, 0.8052], ["O", 0.744, 0.016, 0.2488], ["Hf", 0.5683, 0.178, 0.9146], ["O", 0.9321, 0.5295, 0.168], ["O", 0.8106, 0.8153, 0.3651], ["O", 0.2991, 0.2991, 0.659], ["Hf", 0.208, 0.3879, 0.3126], ["Hf", 0.4803, 0.8657, 0.7719], ["Sn", 0.0728, 0.1113, 0.2274], ["O", 0.5478, 0.9205, 0.6141], ["O", 0.3483, 0.6844, 0.4143], ["O", 0.1358, 0.5607, 0.3303], ["Sn", 0.2949, 0.4356, 0.7679], ["O", 0.4382, 0.1259, 0.0515], ["O", 0.5816, 0.7977, 0.372], ["O", 0.6256, 0.3395, 0.849], ["Hf", 0.7765, 0.1603, 0.1603], ["O", 0.073, 0.6652, 0.5493], ["O", 0.9862, 0.6998, 0.0388], ["O", 0.5544, 0.6357, 0.5098], ["Sn", 0.448, 0.9492, 0.0331], ["O", 0.8374, 0.3057, 0.6895], ["Hf", 0.2842, 0.2182, 0.9957], ["O", 0.5603, 0.8928, 0.1428], ["O", 0.9691, 0.9092, 0.4968], ["Hf", 0.7824, 0.6662, 0.7392], ["O", 0.5408, 0.9896, 0.89], ["O", 0.4095, 0.9318, 0.3996], ["O", 0.2288, 0.6646, 0.0879], ["Sn", 0.0598, 0.0555, 0.5075], ["Sn", 0.6115, 0.0825, 0.5925], ["Hf", 0.4646, 0.5465, 0.3593], ["Hf", 0.0464, 0.0969, 0.9495], ["O", 0.8462, 0.5791, 0.3774], ["O", 0.0081, 0.1372, 0.6449], ["O", 0.6701, 0.1357, 0.7554], ["Sn", 0.584, 0.4739, 0.9639], ["O", 0.096, 0.2734, 0.9937], ["Sn", 0.5662, 0.9613, 0.2947], ["Sn", 0.9718, 0.8237, 0.8881], ["O", 0.2392, 0.5726, 0.6696], ["O", 0.3073, 0.2566, 0.3977], ["O", 0.1631, 0.4155, 0.4743], ["O", 0.8629, 0.3211, 0.1918], ["O", 0.6365, 0.5552, 0.3133], ["O", 0.6915, 0.5278, 0.6609], ["O", 0.1121, 0.4423, 0.7815], ["O", 0.1471, 0.4681, 0.1345], ["Sn", 0.3025, 0.1277, 0.7167], ["Hf", 0.3293, 0.0844, 0.4168], ["O", 0.3386, 0.5053, 0.2521], ["O", 0.4091, 0.7373, 0.6555], ["O", 0.6625, 0.2691, 0.2338], ["O", 0.9162, 0.5391, 0.7485], ["O", 0.0938, 0.9166, 0.9698], ["O", 0.0829, 0.2826, 0.2506], ["O", 0.6146, 0.7307, 0.7506], ["Hf", 0.218, 0.5776, 0.4877], ["Sn", 0.4561, 0.7981, 0.4985], ["O", 0.7892, 0.0436, 0.5853], ["O", 0.0374, 0.7679, 0.2954], ["O", 0.4976, 0.3687, 0.3557], ["O", 0.9231, 0.4406, 0.9633], ["O", 0.4012, 0.2019, 0.8467], ["O", 0.5024, 0.4148, 0.6486], ["O", 0.8095, 0.7098, 0.5627], ["Sn", 0.4913, 0.2656, 0.2059], ["O", 0.7014, 0.1384, 0.0161], ["O", 0.7163, 0.5561, 0.8829], ["Sn", 0.3133, 0.5023, 0.0788], ["O", 0.2932, 0.394, 0.9392], ["Sn", 0.0729, 0.6213, 0.724], ["O", 0.1906, 0.1328, 0.8553], ["O", 0.3723, 0.4827, 0.4914], ["O", 0.5332, 0.3207, 0.0386], ["O", 0.6207, 0.2557, 0.5501], ["O", 0.1342, 0.7226, 0.8505], ["Sn", 0.9538, 0.7375, 0.4437], ["Sn", 0.4327, 0.3176, 0.5195], ["Sn", 0.6708, 0.3571, 0.6826], ["Sn", 0.8435, 0.5954, 0.0054], ["O", 0.7145, 0.5159, 0.0957], ["Hf", 0.235, 0.8001, 0.9803], ["O", 0.9317, 0.2101, 0.8634], ["O", 0.3972, 0.8047, 0.9188], ["O", 0.1672, 0.0457, 0.355], ["O", 0.4339, 0.1371, 0.5635], ["O", 0.9466, 0.1073, 0.1086], ["O", 0.6448, 0.0297, 0.4311], ["Sn", 0.0757, 0.6407, 0.1872], ["O", 0.4398, 0.5325, 0.8236], ["Sn", 0.817, 0.9837, 0.4135], ["O", 0.9471, 0.7563, 0.7297], ["O", 0.3469, 0.9667, 0.7433]]}, "structure_after_r2scan": {"lattice_angstrom": [[11.628, 0.019, 0.102], [0.019, 11.435, -0.143], [0.102, -0.143, 11.568]], "sites_fractional": [["O", 0.948, 0.0995, 0.365], ["O", 0.2238, 0.0742, 0.5609], ["O", 0.9272, 0.9947, 0.8439], ["O", 0.2953, 0.9037, 0.1054], ["O", 0.4694, 0.1118, 0.2854], ["O", 0.8179, 0.7437, 0.9148], ["Sn", 0.7561, 0.4415, 0.2503], ["Sn", 0.7118, 0.6685, 0.4177], ["Sn", 0.8567, 0.1168, 0.7301], ["O", 0.324, 0.31, 0.1531], ["Sn", 0.5197, 0.5921, 0.6765], ["O", 0.4708, 0.5621, 0.0529], ["O", 0.1796, 0.1028, 0.0864], ["Sn", 0.0061, 0.3745, 0.1035], ["Sn", 0.9536, 0.3741, 0.8044], ["O", 0.7481, 0.0108, 0.2462], ["Hf", 0.5664, 0.1742, 0.9152], ["O", 0.9272, 0.5305, 0.174], ["O", 0.8161, 0.8099, 0.3702], ["O", 0.299, 0.3029, 0.6594], ["Hf", 0.207, 0.3897, 0.3092], ["Hf", 0.4787, 0.8658, 0.7712], ["Sn", 0.0731, 0.1127, 0.2238], ["O", 0.5537, 0.9201, 0.614], ["O", 0.3534, 0.6911, 0.415], ["O", 0.1411, 0.5648, 0.3324], ["Sn", 0.2886, 0.4417, 0.7691], ["O", 0.4335, 0.1246, 0.0493], ["O", 0.5903, 0.7973, 0.3732], ["O", 0.6236, 0.3384, 0.8505], ["Hf", 0.7805, 0.153, 0.1544], ["O", 0.0759, 0.6707, 0.5535], ["O", 0.9833, 0.7055, 0.0508], ["O", 0.5617, 0.6336, 0.5082], ["Sn", 0.4432, 0.947, 0.0363], ["O", 0.8352, 0.303, 0.6948], ["Hf", 0.2838, 0.2195, 0.9939], ["O", 0.5568, 0.8892, 0.1404], ["O", 0.9721, 0.9194, 0.5014], ["Hf", 0.7796, 0.6639, 0.7441], ["O", 0.5388, 0.9859, 0.8928], ["O", 0.4163, 0.9345, 0.4004], ["O", 0.2251, 0.6641, 0.0887], ["Sn", 0.0619, 0.0669, 0.5034], ["Sn", 0.6133, 0.0833, 0.5914], ["Hf", 0.4658, 0.5541, 0.3574], ["Hf", 0.0472, 0.099, 0.9457], ["O", 0.818, 0.5282, 0.3872], ["O", 0.0063, 0.1443, 0.6437], ["O", 0.6687, 0.1321, 0.7574], ["Sn", 0.5913, 0.4713, 0.9694], ["O", 0.0953, 0.2736, 0.9948], ["Sn", 0.5715, 0.9571, 0.2938], ["Sn", 0.9699, 0.8241, 0.8915], ["O", 0.232, 0.5769, 0.6709], ["O", 0.3131, 0.2597, 0.3906], ["O", 0.171, 0.4185, 0.474], ["O", 0.8649, 0.3119, 0.179], ["O", 0.6258, 0.5687, 0.291], ["O", 0.6897, 0.526, 0.6664], ["O", 0.1096, 0.4411, 0.7826], ["O", 0.1471, 0.4687, 0.1376], ["Sn", 0.3045, 0.1317, 0.7129], ["Hf", 0.3318, 0.0865, 0.4125], ["O", 0.3427, 0.5065, 0.2517], ["O", 0.4113, 0.7377, 0.6513], ["O", 0.6674, 0.2771, 0.2332], ["O", 0.9151, 0.5356, 0.7426], ["O", 0.0909, 0.9194, 0.9712], ["O", 0.0806, 0.2845, 0.252], ["O", 0.613, 0.7302, 0.7522], ["Hf", 0.2219, 0.5823, 0.4898], ["Sn", 0.4645, 0.8015, 0.4989], ["O", 0.7896, 0.0404, 0.5852], ["O", 0.0354, 0.7671, 0.3071], ["O", 0.5031, 0.3729, 0.3576], ["O", 0.9293, 0.4474, 0.9624], ["O", 0.4028, 0.2014, 0.8456], ["O", 0.5066, 0.4089, 0.6473], ["O", 0.8135, 0.6994, 0.5599], ["Sn", 0.4898, 0.2677, 0.2081], ["O", 0.6979, 0.1338, 0.0168], ["O", 0.7199, 0.5579, 0.888], ["Sn", 0.3137, 0.5049, 0.0801], ["O", 0.2907, 0.397, 0.9395], ["Sn", 0.0678, 0.6208, 0.7242], ["O", 0.1923, 0.132, 0.8517], ["O", 0.378, 0.4918, 0.498], ["O", 0.5342, 0.3185, 0.0434], ["O", 0.6332, 0.2515, 0.5478], ["O", 0.1249, 0.7206, 0.8553], ["Sn", 0.9575, 0.7492, 0.4603], ["Sn", 0.4295, 0.3227, 0.5176], ["Sn", 0.6709, 0.3542, 0.6829], ["Sn", 0.8447, 0.5967, 0.0151], ["O", 0.7176, 0.5009, 0.0929], ["Hf", 0.2279, 0.8009, 0.9856], ["O", 0.9308, 0.2109, 0.8649], ["O", 0.3843, 0.8105, 0.913], ["O", 0.1686, 0.0528, 0.3513], ["O", 0.4354, 0.1424, 0.5579], ["O", 0.9478, 0.0984, 0.1067], ["O", 0.6485, 0.0306, 0.4291], ["Sn", 0.0709, 0.6395, 0.1936], ["O", 0.4279, 0.539, 0.8142], ["Sn", 0.8187, 0.9844, 0.4118], ["O", 0.9422, 0.7563, 0.7317], ["O", 0.3533, 0.9706, 0.7312]]}, "run_times": ["r²SCAN and HSE06 on the channel's crystal in our DFT code (4 atoms): 11 s on 16 vCPUs (Intel Xeon).", "melt, quench and vibrations of the glass with PET-MAD, 6 runs (108 atoms): 1,080 to 2,006 s each on 4 vCPUs (AMD EPYC, Intel Xeon).", "r²SCAN relaxation of the glass in our DFT code, 6 runs (108 atoms): 212 to 473 s each on 16 vCPUs (Intel Xeon).", "levels of the glass in our DFT code, once with HSE06 and twice with dielectric-dependent PBE0, 6 runs (108 atoms): 682 to 1,866 s each on 16 vCPUs (Intel Xeon).", "melt and quench of the insulator on the channel with PET-MAD, 10 runs (288 atoms): 807 to 1,310 s each on 16 vCPUs (AMD EPYC, Intel Xeon).", "r²SCAN relaxation of the stack in our DFT code, 10 runs (378 atoms): 413 to 1,434 s each on 16 vCPUs (Intel Xeon)."]}